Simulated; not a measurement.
{"formula": "LuRh2", "space_group": "Fd-3m", "property": "relaxed structure and ground state", "method": {"name": "PBEsol", "program": "VASP 6.6.1", "in_general": "The crystal is relaxed with density functional theory in VASP, a plane-wave PAW code, using PBEsol, a GGA functional, with spin. DFT starts from a learned potential's guess (PET-MAD or PET-OMat) where that lies near the starting structure, and from the starting structure too where the guess goes far. A few collinear magnetic orders are tried wherever a moment survives, and the relaxation keeps the starting symmetry unless such an order lowers it. All this is at 0 K, for perfectly ordered crystals, without zero-point energy, spin–orbit coupling, a Hubbard U or long-range dispersion forces. VASP gives the energies, forces and stresses, and our own optimiser moves the atoms and the cell, with the stress corrected for the finite cutoff."}, "structure": {"origin_choice": 2, "cell": {"a": 7.374}, "sites": [["Lu", "8a", 0.125, 0.125, 0.125], ["Rh", "16d", 0.5, 0.5, 0.5]], "relaxed_in": "PBEsol", "starting_structure": "a measured one from the Crystallography Open Database", "before_relaxation": {"space_group": "Fd-3m", "origin_choice": 2, "cell": {"a": 7.416}, "sites": [["Lu", "8a", 0.125, 0.125, 0.125], ["Rh", "16d", 0.5, 0.5, 0.5]]}}, "values": {"volume_Å3_per_atom": 16.7, "density_g_per_cm3": 12.62, "formation_energy_eV_per_atom": -0.724, "band_gap_eV": 0.0, "magnetic_order": "none"}, "measured": ["Measured at an unlisted temperature: a = 7.416 Å (Transactions of the Metallurgical Society of AIME 236, 1509, 1966; COD 1537888). The relaxed volume is 1.7% smaller."], "notes_on_the_results": {"notes": ["Relaxed LuRh₂: space group Fd-3m, 6 atoms in the primitive cell, 16.70 Å³ per atom, 12.62 g/cm³", "Neighbours: Lu has 12 Rh at 3.06 Å and 4 Lu at 3.19 Å. Rh has 6 Rh at 2.61 Å and 6 Lu at 3.06 Å [icosahedron].", "Formation energy: −0.724 eV per atom, from hcp Lu (space group P6_3/mmc) and fcc Rh (space group Fm-3m).", "Magnetism: no moments. No lower state came from starting with parallel spins.", "Band gap (PBEsol): none, so it is a metal. The density of states at the Fermi level, averaged over about 0.1 eV, is 0.54 per eV per atom."]}, "run_times": {"this_calculation": ["VASP, PBEsol single point, 4 runs (6 atoms): from 20 s (4×4×4 k-mesh, spin-polarised, light settings) to 41 s (6×6×6 k-mesh, spin-polarised, light settings) on 16 vCPUs, summing to 2.0 min.", "The learned potential PET-OMat, finite-difference Hessian to precondition DFT's relaxation (6 atoms): 13 s on 4 vCPUs (Intel Xeon).", "VASP, PBEsol relaxation (6 atoms, 6×6×6 k-mesh, 2 steps): 54 s on 16 vCPUs (Intel Xeon).", "VASP, PBEsol single point with band energies (6 atoms, 432 k-points, bands at 51 k-points): 45 s on 16 vCPUs (Intel Xeon).", "Together these used 60 vCPU-minutes."]}}